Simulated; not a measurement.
{"material": "PtSn₄ on Ga₂AsP(110)", "family": "metallic compounds on III–V and II–VI semiconductors", "design": {"semiconductor": "Ga2AsP", "face": "(110)", "contact": "PtSn4"}, "name": "PtSn₄ on Ga₂AsP(110)", "semiconductor": "Ga2AsP", "semiconductor_face": "(110)", "contact": "PtSn4", "contact_structure": "relaxed from COD 1522862", "contact_space_group": "Ccce", "spin": "none, so any magnetic order is left out", "terminating_element": null, "segregated_element": null, "method": "Periodic cells of alternating semiconductor and contact, each with two interfaces and its own orientation of the contact, which takes the strain. The learned potential PET-MAD chose each cell's endings and arrangement. Our DFT code then relaxed all but the semiconductor's middle in r²SCAN (with that build's own PAW datasets, at 570 eV). That build's own runs of the bulk crystals set its energies and levels against tables of the crystals' lattices, energies of formation and HSE06 band edges. Those tables and the comparison with measurements were made beforehand, with older builds of our DFT code. The potential searched the cell twice, on slabs with 6 and with 12 Å of the contact, and the first structure was kept unless the second was over 0.02 J/m² lower by that potential. A barrier joins r²SCAN's Fermi level to the bulk's HSE06 band edges through the electrostatic potential in that middle, with spin–orbit coupling in the valence edge. It and the interface energy are means of the cell's two interfaces. The interface energy is against the bulk semiconductor and the strained contact, whose strain energy is the learned potential's, at the chemical potentials given, which are in the middle of any range that is left free, and against the pure element for any added atoms. That with no reservoir has each cell at the potentials that favour it least, of those that the two crystals allow with the difference between the two mixed elements held as given. A relaxation has settled once its forces are under 0.12 eV/Å and the next step promises under 0.03 eV, or once they are under 0.35 eV/Å and two steps have gained under 0.03 eV.", "check_against_measurements": {"summary": "This method failed its comparison with measurements on such contacts. Against 47 published barriers of cleanly laid contacts on III–V crystals, nearly all pure metals and two on an antimony-covered face, it was 0.30 eV off (root mean square), and 0.19 eV too low on average. The difference between two contacts on one crystal was 0.22 eV off, which is worse than the 0.17 eV of predicting none, though the difference between two semiconductors under one metal did beat that. These compounds, the ordered alloys and interface energies are unchecked. So these values are this method's, and aren't known to be a real contact's.", "properties": {}}, "notes": ["with one cell, the barrier is that of the arrangement found, and another search could give a different one", "arsenic's chemical potential is against its layers as r²SCAN relaxed them, which lie much further apart than in grey arsenic", "every interface is clean and at 0 K; the search lets the outer 3 to 4 Å of each crystal mix, which for a reactive metal can take up most or all of the contact, as that may be only 11 Å thick", "the search is short and can miss the lowest arrangement, and the barriers have no image lowering or band bending", "the k-mesh is shifted to leave out the zone's centre, so states at a band's very edge aren't sampled; a negative barrier means that the Fermi level lies in the band, and its size is rough", "VASP supplied the band edges' small steps from the k-mesh to the true extrema, and the spin–orbit shift", "the two mixed elements' chemical potentials differ as the energies of formation of GaAs and GaP do, or as nearly as the contact allows", "Ga₂AsP is an ordered crystal, which stands for the alloy with equal parts"], "electron_barrier_eV": 1.27, "hole_barrier_eV": 0.54, "hse06_band_gap_eV": 1.81, "interface_energy_J_per_m2": 0.61, "interface_energy_with_no_reservoir_J_per_m2": 0.64, "values_are": "means over the cells", "cells_without_a_result": 0, "barrier_standard_error_eV": 0.14, "barrier_standard_error_is": "from the 0.14 eV by which such a contact's cells usually scatter", "chemical_potentials_against_the_elements_eV": {"Ga": -0.44, "As": -0.44, "P": -0.59, "Pt": -0.8, "Sn": -0.2}, "cells": [{"contact_face": "(001)", "contact_strains_percent": [5.3, -7.0], "area_angstrom2": 109.3, "formula": "As35Ga65P30Pt13Sn54", "electron_barrier_eV": 1.27, "hole_barrier_eV": 0.54, "interface_energy_J_per_m2": 0.61, "k_mesh": [4, 2, 1], "largest_force_eV_per_angstrom": 0.093, "relaxation_settled": true, "thickest_mixed_layer_angstrom": 0.0, "contact_atoms": 67, "contact_atoms_over_3.6_angstrom_from_the_semiconductors": 48, "structure_from_the_learned_potential": {"lattice_angstrom": [[3.93, 5.561, 0.0], [-11.791, 11.122, 0.0], [4.47, -5.602, 41.464]], "species": ["Sn", "Sn", "Sn", "Sn", "Sn", "Pt", "Pt", "Pt", "Sn", "Sn", "Sn", "Sn", "Sn", "Sn", "Sn", "Sn", "Sn", "Sn", "Pt", "As", "Ga", "Ga", "As", "As", "Ga", "As", "As", "Ga", "Ga", "P", "Ga", "P", "Ga", "P", "P", "P", "Ga", "Ga", "Ga", "Ga", "Ga", "Ga", "Ga", "Ga", "As", "As", "As", "As", "As", "Ga", "P", "Ga", "P", "Ga", "P", "Ga", "P", "Ga", "P", "As", "Ga", "As", "Ga", "As", "Ga", "As", "Ga", "As", "Ga", "Ga", "P", "Ga", "P", "Ga", "P", "Ga", "P", "Ga", "P", "As", "Ga", "As", "Ga", "As", "Ga", "As", "Ga", "As", "Ga", "Ga", "P", "Ga", "P", "Ga", "P", "Ga", "P", "Ga", "P", "As", "Ga", "As", "Ga", "As", "Ga", "As", "Ga", "As", "Ga", "Ga", "P", "Ga", "P", "Ga", "P", "Ga", "P", "Ga", "P", "As", "As", "As", "As", "As", "Ga", "Ga", "Ga", "Ga", "Ga", "Ga", "Ga", "Ga", "P", "P", "P", "Ga", "Ga", "P", "P", "Ga", "As", "As", "Ga", "Ga", "Ga", "As", "As", "Ga", "As", "Sn", "Sn", "Sn", "Sn", "Sn", "Sn", "Sn", "Sn", "Sn", "Pt", "Pt", "Pt", "Sn", "Sn", "Sn", "Sn", "Sn", "Sn", "Sn", "Sn", "Sn", "Sn", "Sn", "Sn", "Pt", "Pt", "Pt", "Sn", "Sn", "Sn", "Sn", "Sn", "Sn", "Sn", "Sn", "Sn", "Sn", "Sn", "Sn", "Pt", "Pt", "Pt", "Sn", "Sn", "Sn", "Sn", "Sn", "Sn"], "cartesian_positions_angstrom": [[-4.619, 5.233, -17.317], [1.537, 7.409, -17.158], [-7.716, 12.922, -16.72], [2.119, 4.5, -16.744], [-6.87, 9.817, -16.77], [-2.611, 9.043, -15.885], [-0.181, 3.195, -15.971], [-5.504, 14.41, -15.921], [-4.955, 7.77, -15.591], [-0.163, 9.462, -14.785], [-7.436, 15.879, -14.662], [-10.097, 12.962, -14.486], [-0.141, 5.31, -14.331], [1.953, 7.501, -14.199], [-8.099, 10.601, -14.176], [-5.697, 12.492, -14.095], [-3.334, 10.858, -14.018], [-2.291, 7.18, -13.885], [-4.783, 6.173, -13.469], [-7.804, 15.253, -11.995], [-5.703, 7.934, -11.913], [-9.831, 13.884, -11.928], [-7.754, 9.433, -11.821], [0.047, 4.304, -11.834], [-5.905, 13.718, -11.732], [-3.978, 9.688, -11.718], [-4.055, 4.434, -11.726], [-2.02, 3.026, -11.706], [-1.951, 8.395, -11.526], [-9.782, 12.489, -9.976], [-7.846, 16.762, -10.012], [1.987, 7.037, -9.887], [-7.843, 11.056, -9.927], [-5.926, 12.44, -9.776], [-5.912, 6.953, -9.735], [-1.949, 6.962, -9.688], [0.034, 5.689, -9.83], [-3.928, 11.158, -9.788], [-3.945, 5.669, -9.663], [-9.796, 13.824, -7.951], [-5.931, 13.842, -7.862], [-1.92, 2.74, -7.857], [-5.921, 8.316, -7.819], [-1.954, 8.314, -7.764], [-7.868, 15.321, -7.985], [0.048, 4.171, -7.911], [-7.9, 9.721, -7.88], [-3.936, 9.724, -7.824], [-3.899, 4.151, -7.792], [-7.879, 11.164, -5.908], [-5.916, 12.513, -5.89], [-3.925, 5.619, -5.866], [-1.945, 6.928, -5.855], [-3.941, 11.177, -5.884], [-5.901, 6.95, -5.876], [0.006, 0.022, -5.938], [-9.83, 12.519, -5.937], [0.03, 5.588, -5.91], [1.987, 6.946, -5.904], [-7.861, 9.732, -3.931], [-5.896, 13.854, -3.931], [-3.93, 4.171, -3.931], [-1.965, 8.293, -3.931], [-3.93, 9.732, -3.931], [-5.896, 8.293, -3.931], [-7.861, 15.294, -3.931], [-9.826, 13.854, -3.931], [-0.0, 4.171, -3.931], [-1.965, 2.732, -3.931], [-7.861, 11.171, -1.965], [-5.896, 12.512, -1.965], [-3.93, 5.61, -1.965], [-1.965, 6.951, -1.965], [-3.93, 11.171, -1.965], [-5.896, 6.951, -1.965], [-0.0, 0.049, -1.965], [-9.826, 12.512, -1.965], [-0.0, 5.61, -1.965], [1.965, 6.951, -1.965], [-7.861, 9.732, 0.0], [-5.896, 13.854, 0.0], [-3.93, 4.171, 0.0], [-1.965, 8.293, 0.0], [-3.93, 9.732, 0.0], [-5.896, 8.293, 0.0], [-7.861, 15.294, 0.0], [-9.826, 13.854, 0.0], [-0.0, 4.171, 0.0], [-1.965, 2.732, 0.0], [-7.861, 11.171, 1.965], [-5.896, 12.512, 1.965], [-3.93, 5.61, 1.965], [-1.965, 6.951, 1.965], [-3.93, 11.171, 1.965], [-5.896, 6.951, 1.965], [-0.0, 0.049, 1.965], [-9.826, 12.512, 1.965], [-0.0, 5.61, 1.965], [1.965, 6.951, 1.965], [-7.861, 9.732, 3.931], [-5.896, 13.854, 3.931], [-3.93, 4.171, 3.931], [-1.965, 8.293, 3.931], [-3.93, 9.732, 3.931], [-5.896, 8.293, 3.931], [-7.861, 15.294, 3.931], [-9.826, 13.854, 3.931], [-0.0, 4.171, 3.931], [-1.965, 2.732, 3.931], [-7.861, 11.165, 5.881], [-5.89, 12.489, 5.871], [-3.929, 5.588, 5.929], [-1.973, 6.959, 5.93], [-3.914, 11.152, 5.908], [-5.883, 6.943, 5.898], [-0.014, 0.048, 5.891], [-9.834, 12.501, 5.86], [-0.023, 5.602, 5.908], [1.944, 6.946, 5.888], [-7.852, 9.694, 7.815], [-7.871, 15.283, 7.844], [-3.907, 9.734, 7.903], [-0.039, 4.156, 7.879], [-3.943, 4.194, 7.959], [-9.848, 13.87, 7.787], [-5.907, 13.85, 7.807], [-5.869, 8.293, 7.852], [-2.003, 2.723, 7.851], [-1.952, 8.276, 7.932], [-7.88, 11.137, 9.748], [-7.867, 16.737, 9.798], [-3.933, 11.245, 9.824], [-9.826, 12.484, 9.683], [-5.926, 12.502, 9.75], [1.925, 6.883, 9.769], [-0.013, 5.527, 9.904], [-3.93, 5.636, 9.969], [-5.896, 7.014, 9.868], [-1.951, 6.948, 9.952], [-5.931, 13.87, 11.659], [-7.88, 15.301, 11.756], [-7.974, 9.822, 11.789], [-9.688, 13.678, 11.706], [-1.981, 2.578, 11.734], [-5.916, 8.464, 11.766], [-3.929, 9.866, 11.817], [0.047, 3.934, 11.808], [-1.99, 8.368, 11.886], [-3.87, 4.127, 11.936], [-8.863, 11.792, 13.48], [-6.254, 12.822, 14.101], [-5.64, 7.169, 14.112], [-0.287, 5.095, 14.182], [2.114, 6.973, 14.136], [-7.492, 16.228, 14.262], [-4.15, 10.882, 14.309], [-2.25, 7.502, 14.457], [-3.669, 4.873, 14.56], [-1.743, 3.414, 15.896], [-4.225, 8.756, 15.93], [-6.91, 14.421, 16.075], [-8.526, 10.121, 16.673], [-9.196, 13.13, 16.747], [-0.05, 7.569, 16.711], [-2.005, 10.164, 16.788], [-6.617, 7.55, 16.889], [0.65, 4.632, 16.957], [-0.616, 1.967, 17.933], [-5.866, 13.019, 18.063], [-3.281, 7.481, 18.112], [-2.7, 4.659, 18.107], [-7.935, 15.806, 18.091], [-5.349, 10.165, 18.004], [-1.021, 8.818, 19.064], [1.6, 3.248, 19.151], [-7.537, 8.837, 19.166], [-0.516, 4.765, 20.145], [-9.636, 10.327, 20.155], [-3.172, 10.206, 20.175], [1.172, 7.434, 20.109], [-8.061, 12.97, 20.182], [-5.407, 7.363, 20.216], [-3.852, 4.709, 21.245], [2.732, 4.778, 21.221], [-6.419, 10.228, 21.343], [0.504, 1.923, 21.393], [-4.782, 12.908, 21.202], [-2.08, 7.392, 21.324], [-1.698, 3.343, 22.193], [-6.866, 14.468, 22.27], [-4.269, 8.762, 22.405], [0.126, 7.444, 23.417], [-9.01, 13.132, 23.523], [-6.52, 7.372, 23.346], [0.55, 4.51, 23.467], [-8.63, 10.22, 23.488], [-2.016, 10.08, 23.373]]}, "structure_relaxed_in_r2scan": {"lattice_angstrom": [[3.93, 5.561, 0.0], [-11.791, 11.122, 0.0], [4.468, -5.58, 41.492]], "species": ["Sn", "Sn", "Sn", "Sn", "Sn", "Pt", "Pt", "Pt", "Sn", "Sn", "Sn", "Sn", "Sn", "Sn", "Sn", "Sn", "Sn", "Sn", "Pt", "As", "Ga", "Ga", "As", "As", "Ga", "As", "As", "Ga", "Ga", "P", "Ga", "P", "Ga", "P", "P", "P", "Ga", "Ga", "Ga", "Ga", "Ga", "Ga", "Ga", "Ga", "As", "As", "As", "As", "As", "Ga", "P", "Ga", "P", "Ga", "P", "Ga", "P", "Ga", "P", "As", "Ga", "As", "Ga", "As", "Ga", "As", "Ga", "As", "Ga", "Ga", "P", "Ga", "P", "Ga", "P", "Ga", "P", "Ga", "P", "As", "Ga", "As", "Ga", "As", "Ga", "As", "Ga", "As", "Ga", "Ga", "P", "Ga", "P", "Ga", "P", "Ga", "P", "Ga", "P", "As", "Ga", "As", "Ga", "As", "Ga", "As", "Ga", "As", "Ga", "Ga", "P", "Ga", "P", "Ga", "P", "Ga", "P", "Ga", "P", "As", "As", "As", "As", "As", "Ga", "Ga", "Ga", "Ga", "Ga", "Ga", "Ga", "Ga", "P", "P", "P", "Ga", "Ga", "P", "P", "Ga", "As", "As", "Ga", "Ga", "Ga", "As", "As", "Ga", "As", "Sn", "Sn", "Sn", "Sn", "Sn", "Sn", "Sn", "Sn", "Sn", "Pt", "Pt", "Pt", "Sn", "Sn", "Sn", "Sn", "Sn", "Sn", "Sn", "Sn", "Sn", "Sn", "Sn", "Sn", "Pt", "Pt", "Pt", "Sn", "Sn", "Sn", "Sn", "Sn", "Sn", "Sn", "Sn", "Sn", "Sn", "Sn", "Sn", "Pt", "Pt", "Pt", "Sn", "Sn", "Sn", "Sn", "Sn", "Sn"], "cartesian_positions_angstrom": [[-4.574, 5.268, -17.308], [1.589, 7.354, -17.21], [-7.703, 12.874, -16.72], [2.124, 4.454, -16.758], [-6.856, 9.751, -16.738], [-2.61, 9.054, -15.847], [-0.167, 3.183, -15.988], [-5.508, 14.359, -15.914], [-4.979, 7.777, -15.548], [-0.174, 9.512, -14.744], [-7.413, 15.864, -14.668], [-10.083, 12.95, -14.511], [-0.165, 5.281, -14.331], [1.913, 7.53, -14.245], [-8.076, 10.569, -14.17], [-5.689, 12.474, -14.056], [-3.349, 10.851, -14.003], [-2.283, 7.159, -13.907], [-4.802, 6.194, -13.441], [-7.807, 15.269, -11.992], [-5.713, 7.94, -11.887], [-9.816, 13.873, -11.932], [-7.747, 9.455, -11.787], [0.043, 4.282, -11.834], [-5.906, 13.727, -11.726], [-3.982, 9.694, -11.694], [-4.072, 4.395, -11.73], [-2.029, 3.002, -11.715], [-1.972, 8.358, -11.533], [-9.78, 12.5, -9.967], [-7.846, 16.776, -10.013], [1.983, 7.034, -9.883], [-7.836, 11.09, -9.918], [-5.914, 12.466, -9.756], [-5.911, 6.962, -9.714], [-1.954, 6.948, -9.686], [0.033, 5.68, -9.832], [-3.927, 11.182, -9.781], [-3.954, 5.67, -9.673], [-9.793, 13.829, -7.947], [-5.928, 13.856, -7.848], [-1.923, 2.738, -7.86], [-5.923, 8.326, -7.81], [-1.961, 8.309, -7.768], [-7.866, 15.333, -7.983], [0.047, 4.174, -7.907], [-7.896, 9.738, -7.877], [-3.935, 9.731, -7.827], [-3.906, 4.148, -7.802], [-7.879, 11.172, -5.905], [-5.914, 12.519, -5.885], [-3.927, 5.618, -5.872], [-1.948, 6.931, -5.857], [-3.941, 11.182, -5.885], [-5.899, 6.954, -5.876], [0.008, 0.03, -5.94], [-9.827, 12.527, -5.93], [0.028, 5.592, -5.911], [1.986, 6.95, -5.902], [-7.861, 9.732, -3.931], [-5.896, 13.854, -3.931], [-3.93, 4.171, -3.931], [-1.965, 8.293, -3.931], [-3.93, 9.732, -3.931], [-5.896, 8.293, -3.931], [-7.861, 15.294, -3.931], [-9.826, 13.854, -3.931], [0.0, 4.171, -3.931], [-1.965, 2.732, -3.931], [-7.861, 11.171, -1.965], [-5.896, 12.512, -1.965], [-3.93, 5.61, -1.965], [-1.965, 6.951, -1.965], [-3.93, 11.171, -1.965], [-5.896, 6.951, -1.965], [0.0, 0.049, -1.965], [-9.826, 12.512, -1.965], [0.0, 5.61, -1.965], [1.965, 6.951, -1.965], [-7.861, 9.732, 0.0], [-5.896, 13.854, 0.0], [-3.93, 4.171, 0.0], [-1.965, 8.293, 0.0], [-3.93, 9.732, 0.0], [-5.896, 8.293, 0.0], [-7.861, 15.294, 0.0], [-9.826, 13.854, 0.0], [0.0, 4.171, 0.0], [-1.965, 2.732, 0.0], [-7.861, 11.171, 1.965], [-5.896, 12.512, 1.965], [-3.93, 5.61, 1.965], [-1.965, 6.951, 1.965], [-3.93, 11.171, 1.965], [-5.896, 6.951, 1.965], [0.0, 0.049, 1.965], [-9.826, 12.512, 1.965], [0.0, 5.61, 1.965], [1.965, 6.951, 1.965], [-7.861, 9.732, 3.931], [-5.896, 13.854, 3.931], [-3.93, 4.171, 3.931], [-1.965, 8.293, 3.931], [-3.93, 9.732, 3.931], [-5.896, 8.293, 3.931], [-7.861, 15.294, 3.931], [-9.826, 13.854, 3.931], [0.0, 4.171, 3.931], [-1.965, 2.732, 3.931], [-7.862, 11.17, 5.879], [-5.891, 12.495, 5.869], [-3.93, 5.595, 5.929], [-1.973, 6.965, 5.926], [-3.915, 11.158, 5.905], [-5.883, 6.948, 5.894], [-0.012, 0.056, 5.888], [-9.831, 12.508, 5.859], [-0.023, 5.609, 5.904], [1.944, 6.954, 5.884], [-7.856, 9.697, 7.806], [-7.869, 15.295, 7.836], [-3.907, 9.741, 7.895], [-0.036, 4.166, 7.87], [-3.944, 4.207, 7.96], [-9.844, 13.879, 7.782], [-5.911, 13.852, 7.803], [-5.87, 8.297, 7.851], [-2.005, 2.732, 7.842], [-1.952, 8.28, 7.931], [-7.888, 11.149, 9.731], [-7.857, 16.758, 9.786], [-3.932, 11.255, 9.812], [-9.823, 12.506, 9.671], [-5.928, 12.502, 9.737], [1.932, 6.897, 9.748], [-0.01, 5.547, 9.888], [-3.934, 5.654, 9.972], [-5.898, 7.028, 9.864], [-1.949, 6.955, 9.948], [-5.949, 13.857, 11.651], [-7.886, 15.315, 11.728], [-7.999, 9.835, 11.772], [-9.681, 13.664, 11.719], [-1.985, 2.582, 11.719], [-5.944, 8.485, 11.758], [-3.93, 9.858, 11.798], [0.057, 3.934, 11.768], [-1.986, 8.359, 11.896], [-3.878, 4.14, 11.938], [-8.871, 11.77, 13.471], [-6.265, 12.801, 14.095], [-5.686, 7.207, 14.106], [-0.285, 5.044, 14.153], [2.126, 6.966, 14.11], [-7.505, 16.201, 14.241], [-4.174, 10.856, 14.278], [-2.25, 7.524, 14.509], [-3.643, 4.852, 14.593], [-1.721, 3.363, 15.907], [-4.249, 8.784, 15.945], [-6.882, 14.42, 16.068], [-8.495, 10.145, 16.656], [-9.195, 13.153, 16.726], [-0.034, 7.531, 16.716], [-1.997, 10.158, 16.794], [-6.637, 7.549, 16.874], [0.732, 4.573, 16.894], [-0.522, 1.945, 17.914], [-5.848, 13.034, 18.068], [-3.274, 7.466, 18.074], [-2.664, 4.647, 18.081], [-7.906, 15.804, 18.089], [-5.454, 10.196, 17.953], [-1.01, 8.806, 19.053], [1.623, 3.276, 19.2], [-7.53, 8.808, 19.2], [-0.533, 4.767, 20.128], [-9.654, 10.316, 20.17], [-3.294, 10.123, 20.159], [1.267, 7.477, 20.103], [-8.028, 12.977, 20.187], [-5.355, 7.384, 20.223], [-3.925, 4.665, 21.25], [2.723, 4.808, 21.273], [-6.486, 10.197, 21.391], [0.547, 1.986, 21.436], [-4.756, 12.868, 21.208], [-1.977, 7.407, 21.359], [-1.698, 3.41, 22.213], [-6.858, 14.443, 22.263], [-4.248, 8.716, 22.462], [0.174, 7.42, 23.485], [-8.968, 13.148, 23.616], [-6.532, 7.336, 23.378], [0.578, 4.532, 23.528], [-8.721, 10.254, 23.589], [-2.016, 10.069, 23.425]]}}], "run_times": ["structure search with the learned potential PET-MAD, 3 runs (199 to 219 atoms): 554 to 676 s each on 16 vCPUs (Intel Xeon).", "structure search with the learned potential PET-MAD (197 atoms): 1,057 s on 16 vCPUs (AMD EPYC).", "r²SCAN relaxation of a contact's cell in our DFT code (197 atoms): 326 s on 32 vCPUs (Intel Xeon).", "r²SCAN single point of a contact's cell in our DFT code (197 atoms): 228 s on 60 vCPUs (Intel Xeon).", "r²SCAN single point of the bulk semiconductor in our DFT code (4 atoms): 52 s on 16 vCPUs (Intel Xeon).", "r²SCAN single points of the bulk references in our DFT code, 4 runs (2 to 10 atoms): 19 to 40 s each on 8 vCPUs (Intel Xeon).", "r²SCAN single points of the bulk references in our DFT code, 3 runs (1 to 4 atoms): 4 to 7 s each on 16 vCPUs (AMD EPYC)."]}